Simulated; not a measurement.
{"formula": "Mn3S4", "space_group": "Fd-3m", "property": "Bader charges", "method": {"name": "r²SCAN, with Bader's analysis of the density", "program": "our DFT code", "known_error": "In our tests on over 100 crystals, our DFT code's and VASP's mean charges of an element differed by 0.01 e in the median, and by about 0.3 e at most, in perchlorates, where our DFT code's match a calculation with all the electrons."}, "notes": ["Sites are numbered by element in the order of the structure's list, and are given only where an element's atoms differ by 0.05 e or more.", "A range is over the atoms of one site, which the magnetic order or its distortion makes unlike.", "A Bader charge is not an oxidation state: in a salt it's usually smaller, and in an alloy it also counts how the atoms share the space.", "Our own script averages the atoms' charges, and gives any maximum of the density on a bond between two like atoms of a non-metal or metalloid to those atoms.", "Electrons between the atoms, as in an electride, count as an atom's unless the density has a maximum there.", "The remaining notes are on the crystal's structure and ground state.", "Without a U, r²SCAN can turn an insulating sulfide or selenide with moments into a metal, as r²SCAN did GaV₄S₈ in our tests, though most such metals had no gap in HSE06 either.", "r²SCAN can give a metal moments that are too large, or that the real one lacks, and can choose the wrong order.", "r²SCAN's large moments on Mn made several metals' volumes over 5% too large in our tests."], "caution": "The crystal's structure or ground state is in some doubt; see the notes after the results.", "values": {"mean_charges_e": {"Mn": 1.31, "S": -0.99}, "charges_of_unlike_sites_e": {"Mn1": {"from": 1.2, "to": 1.27}, "Mn2": 1.35, "S": {"from": -1.01, "to": -0.96}}, "mean_basin_volumes_Å3": {"Mn": 11.4, "S": 24.6}}, "structure": {"origin_choice": 2, "cell": {"a": 10.192}, "sites": [["Mn", "8a", 0.125, 0.125, 0.125], ["Mn", "16d", 0.5, 0.5, 0.5], ["S", "32e", 0.2591, 0.2591, 0.2591]], "relaxed_in": "r²SCAN", "starting_structure": "a calculated one from the Alexandria database"}, "ground_state": {"method": "r²SCAN", "program": "our DFT code", "energy_above_hull_meV_per_atom": 31, "magnetic_order": "ferrimagnetic", "kind_of_order_is_decided_in_this_method": false}, "notes_on_the_results": {"notes": ["The remaining notes are on the crystal's structure and ground state.", "Another structure of this formula, one built by analogy with a form of V₃S₄, in space group P-1, lies 10 meV per atom below the crystal.", "The magnetic order is undecided, since the lowest states are too close to rank with confidence.", "The Mn ions lie on a symmetry axis and, by a rough count from the net moment, may have their d level partly filled, and no run started from a Jahn–Teller distortion that alternates from ion to ion. So r²SCAN could have missed a gap that needs such a distortion, or an order of the orbitals or charges.", "In its magnetic order, a distortion shifts atoms by up to 0.04 Å, which is averaged out in the structure that is given."]}, "run_times": {"this_property": ["Our DFT code, r²SCAN single point with Bader charges (14 atoms, 7×7×7 k-mesh, spin-polarised): 2.1 min on 4 vCPUs (Intel Xeon)."]}}